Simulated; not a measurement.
{"subject": "Diffusion of one Fe adatom on bare NiAl(110)", "series": ["Adatoms on bare NiAl(110), in which the adatom changes", "Fe adatoms on bare faces of compounds and semiconductors, in which the substrate changes"], "substrate": "The cell has Al₃₂Ni₃₂ and one adatom, in 11.43 × 9.90 Å at 125°, and is 21.6 Å high. The slab was cut from the bulk crystal, with 4 atomic layers. The lowest 2 are held at the bulk's places. Its lattice constants are r²SCAN+rVV10's. The clean slab was relaxed in each semilocal method, also from one random shake, which found nothing lower by over 0.02 eV.", "method": {"r²SCAN+rVV10": "Plane-wave PAW in the DFT code, with a cutoff of 510 eV (the middle of a smooth one), 3 × 3 k-points centred on Γ, Gaussian smearing of 0.15 eV extrapolated to zero, and a dipole correction. Spin is collinear, with a free moment. Each site and saddle is converged to 0.03 eV/Å on DFT's own forces, and each saddle's DFT curvature along its path is negative or nearly zero, unless a doubt says otherwise. Forces had an SCF tolerance of 1e-6 eV an atom, which is looser than the default. Each energy had the default, and the program's search for lower electronic states.", "rev-vdW-DF2": "Converged in the same way in the same cell, with a cutoff of 420 eV. Its points began at r²SCAN+rVV10's, and it had no search of its own for other sites or paths.", "RPBE": "Converged in the same way in the same cell, with a cutoff of 420 eV. Its points began at r²SCAN+rVV10's, and it had no search of its own for other sites or paths.", "search": "The learned potential PET-OMat-S v1.0.0, corrected to this case's 15 r²SCAN+rVV10 points, proposed the structures. From 5 unlike places it found 2 sites and traced 3 paths between sites. Exchange with the surface's atoms isn't covered. Every energy here is DFT's, but which sites a saddle joins, and the stability of each point in other directions, rest on that corrected potential.", "left_out": "The energies have no zero-point or thermal part, and no spin–orbit coupling. The cell is neutral, and the surface has no defects but those named."}, "known_errors": ["Against 87 measured barriers on flat faces, mostly of metals, r²SCAN+rVV10's median error is 26% (0.08 eV), more often too high than too low, which misses our mark of 20%. Between cases that share an adatom or a substrate and differ by over 0.1 eV, it has the right order in 169 of 186 pairs, with a mean error of 47% of the mean difference. The measurements have errors too, and those of different laboratories sometimes differ severalfold. Only 9 of them aren't on metals (Ge(001), Si(001), TiO2(110), graphene), and there the median error is 31% (0.09 eV), or 26% in PBEsol.", "Against 26 measured adsorption energies of metal atoms, nearly all on metals, r²SCAN+rVV10's median error is 26% (0.53 eV; always guessing the measured median gives 15%), and it binds too strongly in 21. That misses our mark of 10%.", "A harder search from other starts, begun on another potential, was made for 19 random cases of this sort (4 slower ones, on the less symmetric faces above all, had not ended, and may do worse). It changed 1 of 18 barriers by over 0.03 eV (+0.12 eV), and 3 more had a value in only one of the searches. Rearranged structures are only met by chance, and it met one over 0.1 eV below the usual search's lowest in 4 of those cases. In one its lowest site was 0.1 eV (3%) lower.", "Thicker or wider slabs of this sort weren't tried with an adatom."], "meanings": "An adsorption energy is from the clean slab and the free atom, and is negative where the atom binds. A barrier for hopping is the highest saddle on the lowest route that was found from the adatom's lowest site to a copy of it, less that site's energy. A structure counts as rearranged, and not as a site, if an atom of the slab has left its place, or if the adatom lies over 2 Å below where it would touch the slab from above (by covalent radii).", "energies_eV": {"barrier for hopping, in the easiest direction": {"r²SCAN+rVV10": 0.466, "rev-vdW-DF2": 0.479, "RPBE": 0.399}, "barrier for hopping, in any other direction": {"r²SCAN+rVV10": 0.594, "rev-vdW-DF2": 0.495, "RPBE": 0.437}, "adsorption energy": {"r²SCAN+rVV10": -3.549, "rev-vdW-DF2": -3.436, "RPBE": -2.882}}, "agreement_between_methods": ["The barrier for hopping spans 0.080 eV among these 3 methods, or 18% of their mean size.", "The adsorption energy spans 0.667 eV among these 3 methods, or 20% of their mean size.", "They agree on the sign of each energy that more than one of them gives."], "rates_per_second": {"about": "At 25, 100, 250 and 400 °C, for crossing one copy of that saddle from the site that its barrier counts from, by transition-state theory with no tunnelling or recrossing. Every method takes r²SCAN+rVV10's prefactors, which treat the adatom alone, on a held slab, as a quantum harmonic oscillator. The prefactors haven't been checked against measurements, and an error of 0.1 eV in a barrier changes a rate 49-fold at 25 °C and 5.6-fold at 400 °C.", "hopping, in the easiest direction": {"prefactor": "3.6e12, 3.6e12, 3.6e12, 3.6e12 (from vibrations of 3.3, 4.6 and 5.9 THz at the site, and 3.8 and 6.5 THz across the saddle)", "r²SCAN+rVV10": "4.8e4, 1.8e6, 1.2e8, 1.2e9", "rev-vdW-DF2": "2.9e4, 1.2e6, 8.8e7, 9.4e8", "RPBE": "6.6e5, 1.5e7, 5.2e8, 3.7e9", "fastest_over_slowest": "23, 12, 5.9, 4"}, "hopping, in any other direction": {"prefactor": "3.1e12, 3.1e12, 3.1e12, 3.1e12 (from vibrations of 3.3, 4.6 and 5.9 THz at the site, and 4.9 and 5.8 THz across the saddle)", "r²SCAN+rVV10": "2.8e2, 2.9e4, 5.8e6, 1.1e8", "rev-vdW-DF2": "1.3e4, 6.4e5, 5.2e7, 6.0e8", "RPBE": "1.3e5, 3.9e6, 1.9e8, 1.6e9", "fastest_over_slowest": "4.5e2, 1.3e2, 33, 15"}}, "routes_in_r²SCAN+rVV10": {"barrier for hopping, in the easiest direction": "The route runs along [001]. On the corrected potential the route has 2 moves, of 1.7 and 1.7 Å, and advances by (2.9, 0.0) Å.", "barrier for hopping, in any other direction": "The route runs across [001]. On the corrected potential the route has 3 moves, of 1.7, 2.1 and 1.7 Å, and advances by (0.0, 4.0) Å."}, "sites_and_saddles_in_r²SCAN+rVV10": {"lowest site": {"nearest_neighbours_A": "2 Ni at 2.30, 2 Al at 2.58", "height_over_the_clean_slab's_outermost_atom_A": 1.54, "most_displaced_atom_of_the_slab": "Ni, by 0.15 Å", "adatom's_Bader_charge_e": -0.09, "adatom's_Hirshfeld_moment_muB": 3.23, "cell's_moment_muB": 3.76, "change_in_the_work_function_eV": -0.57, "atoms_around_the_adatom_A": "Fe 0.00 0.00 0.00; Ni -1.57 0.00 -1.68; Ni 1.57 0.00 -1.68; Al 0.00 2.06 -1.56; Al 0.00 -2.06 -1.56; Al 0.00 0.00 -3.58; Al 2.88 2.03 -1.53; Al -2.88 2.03 -1.53; Al -2.88 -2.03 -1.53; Al 2.88 -2.03 -1.53"}, "saddle of the hop in the easiest direction": {"energy_over_the_lowest_site_eV": 0.466, "nearest_neighbours_A": "1 Ni at 2.21, 1 Al at 2.46", "height_over_the_clean_slab's_outermost_atom_A": 1.73, "most_displaced_atom_of_the_slab": "Ni, by 0.13 Å", "adatom's_Bader_charge_e": -0.06, "adatom's_Hirshfeld_moment_muB": 3.27, "cell's_moment_muB": 3.55, "change_in_the_work_function_eV": -0.67, "adatom's_rough_share_of_the_motion_along_the_path": 0.92, "atoms_around_the_adatom_A": "Fe 0.00 0.00 0.00; Ni 0.48 0.85 -1.99; Al -1.02 -1.35 -1.79; Al 1.85 -1.26 -1.66; Ni -2.35 0.74 -1.86; Al -0.98 2.81 -1.72; Al 1.88 2.80 -1.73; Ni 0.47 -3.31 -1.91; Ni 3.30 0.76 -1.91; Al -1.00 0.75 -3.84; Ni 0.46 -1.25 -3.83"}, "saddle of the hop in another direction": {"energy_over_the_lowest_site_eV": 0.594, "nearest_neighbours_A": "2 Al at 2.37, 1 Ni at 2.59, 1 Ni at 2.63", "height_over_the_clean_slab's_outermost_atom_A": 1.64, "most_displaced_atom_of_the_slab": "Al, by 0.20 Å", "adatom's_Bader_charge_e": -0.39, "adatom's_Hirshfeld_moment_muB": 3.11, "cell's_moment_muB": 3.56, "change_in_the_work_function_eV": -0.54, "adatom's_rough_share_of_the_motion_along_the_path": 0.95, "atoms_around_the_adatom_A": "Fe 0.00 0.00 0.00; Al -1.58 -0.03 -1.76; Al 1.59 -0.03 -1.76; Ni 0.00 1.92 -1.73; Ni 0.00 -1.98 -1.73; Ni 0.00 -0.03 -3.76; Ni -2.93 2.02 -1.83; Ni 2.94 2.02 -1.83; Ni -2.93 -2.08 -1.83; Ni 2.94 -2.08 -1.83"}, "other site 1": {"energy_over_the_lowest_site_eV": 0.44, "nearest_neighbours_A": "1 Ni at 2.23, 1 Al at 2.53, 1 Al at 2.54", "height_over_the_clean_slab's_outermost_atom_A": 1.75, "most_displaced_atom_of_the_slab": "Ni, by 0.10 Å", "adatom's_Bader_charge_e": -0.2, "adatom's_Hirshfeld_moment_muB": 3.28, "cell's_moment_muB": 3.57, "change_in_the_work_function_eV": -0.67, "atoms_around_the_adatom_A": "Fe 0.00 0.00 0.00; Ni 0.00 1.05 -1.97; Al -1.46 -1.09 -1.76; Al 1.46 -1.09 -1.76; Ni -2.85 0.96 -1.92; Ni 2.85 0.96 -1.92; Ni 0.00 -3.09 -1.92; Al -1.43 3.00 -1.75; Al 1.44 3.00 -1.75; Ni 0.00 -1.04 -3.85"}}, "clean_surface": {"work_function_eV": {"r²SCAN+rVV10": 4.87, "rev-vdW-DF2": 4.87, "RPBE": 4.61}, "top_layer's_d_band_centre_from_the_Fermi_level_eV": {"r²SCAN+rVV10": {"Ni": -1.64}}}, "free_atom": {"moment_muB": {"r²SCAN+rVV10": 4.0, "rev-vdW-DF2": 4.0, "RPBE": 4.0}}, "run_times": ["r²SCAN+rVV10 relaxation of a clean slab (64 atoms): 407 s on 16 vCPUs (AMD EPYC).", "search for sites and paths on the learned potential PET-OMat-S v1.0.0 (65 atoms): 116 s on 8 vCPUs (AMD EPYC).", "r²SCAN+rVV10 single points that steer the search in the DFT code, 3 runs (65 atoms): 14 to 19 s each on one H100.", "search for sites and paths on the learned potential PET-OMat-S v1.0.0, corrected to the DFT points so far, 2 runs (65 atoms): 99 to 131 s each on 8 vCPUs (AMD EPYC, Intel Xeon).", "r²SCAN+rVV10 points that settle a minimum, and its search for lower states, in the DFT code, 2 runs (65 atoms): 43 to 44 s each on one H100.", "r²SCAN+rVV10 points that settle a saddle, and its search for lower states, in the DFT code, 2 runs (65 atoms): 48 to 51 s each on one H100.", "r²SCAN+rVV10 single point of a clean slab, with the search for lower states, in the DFT code (64 atoms): 502 s on 16 vCPUs (AMD EPYC).", "r²SCAN+rVV10 states of a free atom in the DFT code (1 atoms): 74 s on 8 vCPUs (AMD EPYC).", "r²SCAN+rVV10 single points for the adatom's vibrations in the DFT code, 3 runs (65 atoms): 29 to 30 s each on one H100.", "rev-vdW-DF2 relaxation of a clean slab, 2 runs (64 atoms): 36 to 160 s each on 16 vCPUs (AMD EPYC).", "rev-vdW-DF2 single point of a clean slab, with the search for lower states, in the DFT code (64 atoms): 246 s on 16 vCPUs (Intel Xeon).", "rev-vdW-DF2 states of a free atom in the DFT code (1 atoms): 234 s on 8 vCPUs (AMD EPYC).", "rev-vdW-DF2 points that settle a minimum, and its search for lower states, in the DFT code (65 atoms): 32 s on one H100.", "rev-vdW-DF2 points that settle a saddle, and its search for lower states, in the DFT code, 2 runs (65 atoms): 49 to 63 s each on one H100.", "RPBE relaxation of a clean slab, 2 runs (64 atoms): 27 to 177 s each on 16 vCPUs (AMD EPYC).", "RPBE single point of a clean slab, with the search for lower states, in the DFT code (64 atoms): 148 s on 16 vCPUs (AMD EPYC).", "RPBE states of a free atom in the DFT code (1 atoms): 76 s on 8 vCPUs (AMD EPYC).", "RPBE points that settle a minimum, and its search for lower states, in the DFT code (65 atoms): 28 s on one H100.", "RPBE points that settle a saddle, and its search for lower states, in the DFT code, 2 runs (65 atoms): 32 to 47 s each on one H100."]}